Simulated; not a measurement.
{"formula": "La2C2Cl", "space_group": "C2/c", "property": "surface energy and work function", "of": {"face": "(1 0 0)", "termination": "half a plane of Cl, with La at 2.18 Å beneath it as cut"}, "method": {"name": "r²SCAN on a slab", "program": "dft", "known_error": "In our r²SCAN tests, work functions were 0.2 eV too low on average and up to 0.7 (37 faces of 16 crystals), and five elements' mean surface energies within 21% of measurement; compounds' are untested."}, "notes": ["The surface stress is rough: in our test on one face of a metal, it went from 0.8 to 1.9 N/m with the mesh and the thickness.", "The cut leaves half of one plane on each side, and a face that ends in a whole plane can have very different values.", "The cut breaks 20.9 La–Cl (3.18 to 3.26 Å) bonds per nm², for the two new faces together.", "The slab is bare and stoichiometric. A learned potential (PET-OMat) chose its cut and starting positions, from which r²SCAN relaxed it. A reconstruction may have been missed, and no other thickness was tried."], "structure": {"cell": {"a": 14.952, "b": 4.243, "c": 6.78, "beta": 101.35}, "sites": [["La", "8f", 0.1484, 0.2017, 0.1529], ["C", "8f", 0.2225, 0.3623, 0.5273], ["Cl", "4e", 0, 0.7118, 0.25]], "relaxed_in": "r²SCAN", "starting_structure": "a calculated one from the Materials Project", "slab": {"atoms": 40, "thickness_A": 14.7, "surface_cell": {"a": 6.78, "b": 8.49, "gamma": 90.0}}}, "values": {"surface_energy_J_per_m2": 0.51, "work_function_eV": 3.34, "tensile_surface_stress_averaged_over_directions_N_per_m": 0.1, "outer_atoms_move_out_from_slab_middle_A": {"Cl": -0.21}}, "ground_state": {"method": "r²SCAN", "program": "dft", "energy_above_hull_meV_per_atom": 0, "magnetic_order": "none"}, "notes_on_the_results": {"notes": ["Another cut of this face gives 0.67 J/m², as the mean of its two sides."]}, "run_times": {"this_property": ["The learned potential PET-OMat, first guess at the structure, which DFT may not use (10 atoms): 7 s on 4 vCPUs (Intel Xeon).", "The learned potential PET-OMat, screening and relaxations of candidate slabs, 3 runs (at most 112 atoms): from 92 s (1 face) to 6.3 min (15 faces) on 16 vCPUs (AMD EPYC), summing to 9.9 min.", "r²SCAN relaxation in a fixed cell, 5 runs (cell with vacuum, 6 steps): from 41 s (40 atoms, 30 k-points) to 85 s (40 atoms, 27 k-points) on 16 vCPUs (AMD EPYC), summing to 4.8 min.", "r²SCAN single point, 10 runs: from 31 s (10 atoms, 910 k-points) to 86 s (40 atoms, 52 k-points, cell with vacuum) on 16 vCPUs (AMD EPYC), summing to 8.1 min.", "Together these used 6.1 vCPU-hours.", "These runs were for 5 cuts of its faces together."]}}